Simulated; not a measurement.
{"formula": "AlSb", "space_group": "P6_3mc", "property": "point defect", "of": {"defect": "interstitial H"}, "method": {"name": "HSE06 supercell at one k-point, with the atoms held where r²SCAN+rVV10 left them after a search in PBEsol, and corrected for its size", "program": "VASP 6.6.1, with our DFT code for the band gap and the permittivities, and pydefect 0.10.1 for the correction", "known_error": "Hydrogen's levels were 0.09 eV from measured ones on average in eight semiconductors."}, "notes": ["Charges from +1 to −1 were calculated, in a supercell of 48 atoms whose images lie 11.2 Å apart. There, at one mean-value k-point, away from Γ, VASP relaxed eleven defect structures with PBEsol, and then, with r²SCAN+rVV10, the best at each charge that the defect held. A relaxation stops, often at its first step in the second functional, once it is predicted to gain under 4 meV more in the first or 8 meV in the second, and that gain is counted. One that runs out of steps may have up to 50 meV left. The size correction (after Kumagai and Oba) uses a static permittivity of 11.1 to 11.7 by axis.", "Only the nearest neighbours are listed, so longer bonds may be left out.", "The remaining notes are on the crystal's structure and ground state.", "The gap in r²SCAN+rVV10 is typically 20 to 30% too narrow, by our tests.", "With spin–orbit coupling a gap in r²SCAN+rVV10 is usually too narrow, so it needn't be nearer the real one than the gap without."], "structure": {"cell": {"a": 4.339, "c": 7.156}, "sites": [["Al", "2b", "1/3", "2/3", 0], ["Sb", "2b", "1/3", "2/3", 0.3736]], "relaxed_in": "r²SCAN+rVV10", "starting_structure": "a calculated one from the Materials Project"}, "values": {"host_band_gap_eV": 1.64, "stable_charges": [1, -1], "transition_levels": [{"charges": "+1/-1", "above_valence_band_eV": 0.55, "below_conduction_band_eV": 1.09}]}, "ground_state": {"method": "r²SCAN+rVV10", "program": "our DFT code", "energy_above_hull_meV_per_atom": 7, "magnetic_order": "none"}, "notes_on_the_results": {"notes": ["VASP then ran HSE06 on three of the defect's structures and on the perfect cell, with the atoms held. Those are the states that were stable in r²SCAN or might become so, and the hybrid hasn't tested any other charge. The valence-band top is the perfect cell's highest level, moved by r²SCAN's step from its k-point to the true top, and the gap of 1.6 eV is HSE06's by our DFT code. These values leave out spin–orbit coupling, which narrows the ground state's gap by 0.22 eV.", "As the Fermi level rises through the gap, the defect's charge goes from +1 to −1. (+1/−1) lies 0.55 eV above the valence-band top and 1.09 eV below the conduction-band bottom. It takes more than one electron at once (negative U), and there the charge 0 lies 0.43 eV higher.", "Counting from the valence-band top, the study from r²SCAN+rVV10's energies, in the same gap, has (+1/−1) at 0.42 eV.", "At a charge of +1, it has 1 Al at 1.75 Å and 1 Sb at 1.79 Å. At a charge of −1, it has 2 Al at 1.80 to 1.83 Å.", "The remaining notes are on the crystal's structure and ground state.", "The crystal lies 7 meV per atom above another structure of this formula, a measured one (COD 9008832) in space group F-43m."]}, "run_times": {"this_property": ["Our DFT code, r²SCAN single point, 2 runs (4 atoms): 5 s (108 k-points) and 6 s (486 k-points) on 4 vCPUs (AMD EPYC).", "Our DFT code, r²SCAN single point with band energies, 3 runs (4 atoms): from 5 s (108 k-points, bands at 23 k-points) to 9 s (196 k-points, bands at 4 k-points) on 4 vCPUs, summing to 22 s.", "Our DFT code, HSE06 single point with band energies (4 atoms, 144 k-points, bands at 1 k-point): 10 s on 16 vCPUs (AMD EPYC).", "Our DFT code, r²SCAN DFPT Γ-point phonons, permittivity and Born charges with their ground state (4 atoms, 245 k-points, 600-point k-mesh for the density and further k-points of its own for the field's response): 1.9 min on 4 vCPUs (Intel Xeon).", "pydefect, finite-size charge corrections, 13 runs: 2 to 3 s each on 4 vCPUs, summing to 29 s.", "Its runs, timed or not, include those on the perfect crystal, and the semilocal search for the defect's structures."]}}